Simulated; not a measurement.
{"formula": "VCu2Zn3", "space_group": "P4/mmm", "property": "magnetic ground state among collinear orders", "method": {"name": "r²SCAN", "program": "dft", "known_error": "On metals of V to Ni other than oxides and halides in our tests, it told rightly whether a magnet has a net moment or is an antiferromagnet in 82 of 96, made strong magnets' net moments 14% too large on average, and gave moments to 13 of 22 that have no magnetic order. Its competing phases and elements may have used any of our builds. Put on one zero, their energies agreed within 0.13 meV per atom in nine of ten, but about one magnetic run in fifty ended in another state."}, "notes": ["The moments are spins alone, and a site's is that within a sphere whose radius is about 0.4 of its atom's shortest bond.", "Plain r²SCAN's moments in the antiferromagnetic metals that we tested were about right where the measured ones are large, but 1 to 2 μB too high where those are about 2 μB or less. Plain r²SCAN also gives moments, small or large, to many metals that have no magnetic order."], "caution": "Some of these results are doubtful; see the notes after them.", "structure": {"cell": {"a": 2.675, "c": 10.84}, "sites": [["V", "1a", 0, 0, 0], ["Cu", "2g", 0, 0, 0.3414], ["Zn", "1d", 0.5, 0.5, 0.5], ["Zn", "2h", 0.5, 0.5, 0.181]], "relaxed_in": "r²SCAN", "starting_structure": "a calculated one from the Alexandria database"}, "values": {"magnetic_order": "antiferromagnetic", "kind_of_order_is_decided_in_this_method": true, "net_moment_μB_per_formula_unit": 0.0, "site_moments_μB": {"V": [1.73, -1.73]}, "list_of_orders": [{"order": "the ground state's order (spins opposed in all of the V–V pairs at 2.68 Å and none at 10.84 Å)", "energy_meV_per_magnetic_atom": -200}, {"order": "spins opposed in all of the V–V pairs at 2.68 Å and all at 10.84 Å", "energy_meV_per_magnetic_atom": -138}, {"order": "spins opposed in half of the V–V pairs at 2.68 Å and all at 10.84 Å (1.3 μB on V)", "energy_meV_per_magnetic_atom": -72}, {"order": "no moments", "energy_meV_per_magnetic_atom": 0}]}, "ground_state": {"method": "r²SCAN", "program": "dft", "energy_above_hull_meV_per_atom": 0}, "notes_on_the_results": {"notes": ["By their coarse meshes of k-points, the list's energies can be several meV off.", "Spins are opposed in all of the V–V pairs at 2.68 Å and in none at 3.78 Å. The spins form alternating (110) layers, 1.9 Å apart. Only some starts reach its moments, and DFT often gives such a metal moments that the real one lacks, so this one's may not be real.", "This is the lowest state found from 14 collinear starts. The list's distances and energies, per V, are from rougher runs with fewer k-points, on one structure close to the final one. With the two compared states relaxed and with the full k-points, this state lies 177 meV per V below the state without moments."]}}